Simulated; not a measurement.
{"formula": "Er", "space_group": "P6_3/mmc", "property": "phonon-limited electrical resistivity", "method": {"name": "An attempt at harmonic phonons and their coupling to each spin's electrons by linear response in PBEsol, without spin–orbit coupling", "program": "our DFT code", "known_error": "It leaves out magnons and disorder of the spins, and in our tests it gave 0.24 to 0.79 times the measured resistivities of seven magnets that are ordered at 300 K, and Fe's current a polarisation of 21%, against 77% measured in a film (arXiv:2412.20531), but no crystal in those tests has 4f moments."}, "notes": ["It's in PBEsol since we don't run r²SCAN's linear response on magnets.", "The remaining notes are on the crystal's structure and ground state.", "Er is calculated as trivalent, with its 4f electrons held in the core, so their moment and levels are left out. Its PAW file is pslibrary's, regenerated with an added f projector that was set by agreement with VASP.", "r²SCAN can give a metal moments that are too large, or that the real one lacks, and can choose the wrong order."], "values": {"resistivity_300K_microohm_cm": null}, "structure": {"cell": {"a": 3.553, "c": 5.693}, "sites": [["Er", "2c", "1/3", "2/3", 0.25]], "relaxed_in": "r²SCAN", "starting_structure": "a measured one from the Crystallography Open Database"}, "measured": ["The measured Néel temperature is 84 K (quoted by Paul, Scientific Reports, 2016). The calculation holds the 4f electrons of Er in the core, and so leaves out their moments.", "The measured resistivity is 86 μΩ cm, at room temperature, on a polycrystal (quoted by Wikipedia).", "A measured resistivity includes scattering by defects, and in a magnet by spins."], "ground_state": {"method": "r²SCAN", "program": "our DFT code", "energy_above_hull_meV_per_atom": 0, "magnetic_order_without_4f_moments": "ferromagnetic"}, "notes_on_the_results": {"notes": ["No value is given. PBEsol loses its moments, so the response would be of another state than the ground state's. Either state may be the real one."]}, "run_times": {"this_property": ["Our DFT code, PBEsol single point (2 atoms, 196 k-points, spin-polarised): 1 s on 4 vCPUs (AMD EPYC).", "Our DFT code, PBEsol relaxation, 3 runs (2 atoms): from 16 s (1,764 k-points, 7 steps) to 27 s (4,332 k-points, spin-polarised, 2 steps) on 4 vCPUs (Intel Xeon), summing to 61 s.", "Together these used 4.1 vCPU-minutes."]}}